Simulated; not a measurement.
{"material": "Al0.67Sc0.33N with Ga on 33.3% of the cation sites, stress-free", "series": ["Wurtzites with 16 Ga on cation sites, in a cell of 48 formula units, stress-free: the host changes", "Al0.67Sc0.33N with n Ga on cation sites, in a cell of 48 formula units, stress-free: the number n changes"], "method": "Plane-wave PAW DFT in our DFT code, with static nuclei, in a neutral periodic cell of 48 formula units, Sc16Al16Ga16N48. Structures were searched with the learned potential PET-MAD, which also proposed the steps, and relaxed on r²SCAN+rVV10's forces at the k-point (¼, ¼, ¼). Values in r²SCAN, PBEsol and LDA are each relaxed again in that functional, on its own lattice, and HSE06's are single points on the r²SCAN+rVV10 structures. Energies, gaps and charges are taken on four k-points that include Γ, after a search for lower electronic states, which also tries spin in the main method, and in the others if the gap is narrow. A gap is between the last filled and the first empty level there, a defect's included. The smooth cutoff is centred at 570 eV, or 510 eV in HSE06. The cell's size and c/a are free, and it keeps its hexagonal shape. The cations are in one fixed quasi-random arrangement. Coordinations are Hoppe's effective ones, with their weighted bond lengths. The dopants' and vacancies' sites aren't searched again in the reversed state, so it can differ in energy. Uniform reversal is a climbing elastic band on which the columns of atoms along c are held in step. The atoms are otherwise free. A barrier is its top over the starting state. That top wasn't tested for a second unstable direction, so a lower way may lie beside it. The polarisation is half the charge that a reversal moves along c, by Berry phases. Those phases, and the images' and the reversed state's energies, are at (¼, ¼, ¼). The steepest slope is the field along c at which the band's own path would run downhill throughout. Nothing is relaxed in a field, so it only estimates the intrinsic coercive field. Real films switch by nuclei and moving walls, at lower fields. The free path holds no atoms, and its barrier depends on the cell's size. It was searched with PET-MAD, on which its way between the saddles rests. The other methods have only the saddle that is highest in the main one.", "known_errors": ["The checks against measurements give mean differences, for r²SCAN+rVV10 unless another method is named. Our marks were set beforehand. A value's is in brackets, and changes between compositions or stresses have to be within 50% of their size, with 80% going the right way.", "The polarisation, against the remanent one of AlScN, AlBN, AlYN, AlGdN, GaScN and ZnMgO films: 7% off on 15 values (mark 10%); the changes are 37% off; 6 of 6 go the right way. This met our marks.", "The steepest slope of a uniform reversal's energy against its polarisation, in stress-free cells, against alloy films' coercive fields: 4.0 times as large on 9 values (mark 50%). This missed our marks. In clamped AlScN it's 6 times. Films switch by nuclei and moving walls.", "That slope's relative changes, against those of coercive fields: the changes are 39% off; 12 of 14 go the right way. This met our marks.", "Barriers have no measured values. Other dopants weren't checked, nor the effects of vacancies.", "VASP's r²SCAN+rVV10 differs by 1% on 6 barriers (of 228 meV per formula unit on average).", "In undoped crystals, on 24 barriers (of 409 meV per formula unit on average), the differences from the RPA are 3% for r²SCAN+rVV10, 4% for r²SCAN, 8% for PBEsol, 4% for LDA and 2% for HSE06.", "The free path is searched twice, the second time harder, and the lower sound one is kept. ", "Our DFT code warns that the Berry phases' mesh is coarse, but 2×2×4 k-points changed 7 polarisations by 0.2% at most.", "Another quasi-random arrangement of the dopants changed 12 uniform barriers by 4% on average, and 19 meV per formula unit at most."], "starting_state": {"r²SCAN+rVV10": {"a_A": 3.278, "c_A": 5.102, "c_over_a": 1.556, "mean_u": 0.3899, "least_and_most_buckling_of_a_column_A": [0.39, 0.67], "volume_per_cation_site_A3": 23.74, "by_element": {"Al": {"coordination": 4.0, "bond_A": 1.905, "bader_charge_e": 2.49}, "Ga": {"coordination": 4.0, "bond_A": 1.961, "bader_charge_e": 1.64}, "Sc": {"coordination": 4.0, "bond_A": 2.075, "bader_charge_e": 1.89}, "N": {"coordination": 3.8, "bond_A": 1.967, "bader_charge_e": -2.01}}}, "gap_eV": {"r²SCAN+rVV10": 3.54, "HSE06": 4.34}}, "uniform_reversal": {"by the layered hexagonal structure": {"motion": "Each buckled layer flattens, and buckles the other way.", "barrier_meV_per_formula_unit": {"r²SCAN+rVV10": 149.6, "r²SCAN": 161.2, "PBEsol": 121.6, "LDA": 116.5, "HSE06": 153.6}, "polarisation_uC_per_cm2": {"r²SCAN+rVV10": 114.6, "r²SCAN": 115.0, "PBEsol": 114.4, "LDA": 115.6}, "steepest_slope_as_a_field_there_and_back_MV_per_cm": {"r²SCAN+rVV10": [16.9, 17.2], "r²SCAN": [17.8, 18.2], "PBEsol": [14.1, 14.4], "LDA": [13.8, 14.1]}, "reversed_state's_energy_meV_per_formula_unit": {"r²SCAN+rVV10": 0.6, "r²SCAN": 0.5, "PBEsol": 0.5, "LDA": 0.6}, "r²SCAN+rVV10": {"anions'_mean_travel_against_the_cations_A": 1.125, "effective_charge_of_an_anion_over_that_travel_e": -3.02, "images": {"charge_switched_uC_per_cm2": [0.0, 7.1, 16.8, 29.9, 49.0, 76.7, 115.9, 154.5, 181.1, 199.7, 212.6, 222.1, 229.2], "energy_meV_per_formula_unit": [0.0, 7.5, 28.8, 61.5, 102.2, 137.0, 149.2, 137.1, 102.8, 62.4, 29.6, 8.3, 0.6], "largest_force_left_eV_per_A": 0.03}}, "top": {"r²SCAN+rVV10": {"a_A": 3.441, "c_A": 4.408, "c_over_a": 1.281, "mean_u": 0.5012, "least_and_most_buckling_of_a_column_A": [-0.01, 0.0], "volume_per_cation_site_A3": 22.59, "by_element": {"Al": {"coordination": 4.4, "bond_A": 1.97, "bader_charge_e": 2.51}, "Ga": {"coordination": 4.3, "bond_A": 2.01, "bader_charge_e": 1.68}, "Sc": {"coordination": 4.8, "bond_A": 2.119, "bader_charge_e": 1.89}, "N": {"coordination": 4.4, "bond_A": 2.027, "bader_charge_e": -2.02}}}, "gap_eV": {"r²SCAN+rVV10": 2.13, "HSE06": 2.97}}}}, "lowest_free_path_found": {"search": "PET-MAD relaxed 10 paths, towards 1 reversed state. The one that was kept, by its r²SCAN+rVV10 top, began as the route by the layered hexagonal structure, taken by single columns. It has 18 high summits in PET-MAD, of which r²SCAN+rVV10 refined 1.", "barrier_meV_per_formula_unit": {"r²SCAN+rVV10": 72.8, "r²SCAN": 70.4, "PBEsol": 68.3, "LDA": 70.5, "HSE06": 69.1}, "r²SCAN+rVV10": {"barrier_eV_per_cell": 3.49, "barrier_over_the_lowest_uniform_one": 0.49, "columns_at_the_top": {"under a fifth of the way": 9, "on their way": 1, "over four fifths of the way": 14}}, "top": {"r²SCAN+rVV10": {"a_A": 3.303, "c_A": 5.075, "c_over_a": 1.537, "mean_u": 0.5162, "least_and_most_buckling_of_a_column_A": [-0.66, 0.64], "volume_per_cation_site_A3": 23.97, "by_element": {"Al": {"coordination": 3.9, "bond_A": 1.901, "bader_charge_e": 2.49}, "Ga": {"coordination": 3.9, "bond_A": 1.954, "bader_charge_e": 1.64}, "Sc": {"coordination": 4.0, "bond_A": 2.079, "bader_charge_e": 1.89}, "N": {"coordination": 3.8, "bond_A": 1.962, "bader_charge_e": -2.01}}}, "gap_eV": {"r²SCAN+rVV10": 3.07, "HSE06": 3.83}}}, "changes": {"from": "AlN with Sc on 33.3% of the cation sites, stress-free", "the barrier to uniform reversal by the layered hexagonal structure, in meV per formula unit": {"r²SCAN+rVV10": 67.8, "r²SCAN": 70.0, "PBEsol": 68.9, "LDA": 70.5, "HSE06": 73.3, "methods_agree_on_the_sign": "yes"}, "the barrier on the lowest free path found, in meV per formula unit": {"r²SCAN+rVV10": 12.8, "r²SCAN": 12.3, "HSE06": 12.2, "methods_agree_on_the_sign": "yes"}, "the polarisation that reverses by the layered hexagonal structure, in μC/cm²": {"r²SCAN+rVV10": 4.1, "r²SCAN": 3.7, "PBEsol": 6.0, "LDA": 7.0, "methods_agree_on_the_sign": "yes"}}, "r²SCAN+rVV10_structure_at_the_top_by_the_layered_hexagonal_structure": {"cell_A": [[10.322, 0.0, 0.0], [0.0, 11.918, 0.0], [0.0, 0.0, 8.815]], "fractional_positions": {"Al": "0.0003 0.0092 0.9651; 0.9985 0.1606 0.2257; 0.9962 0.0049 0.4773; 0.9949 0.1684 0.7180; 0.1590 0.9242 0.2244; 0.9920 0.4991 0.4710; 0.1602 0.9235 0.7185; 0.3306 0.1655 0.2236; 0.5005 0.4115 0.2285; 0.3366 0.4978 0.9735; 0.5032 0.7445 0.9658; 0.5075 0.7506 0.4792; 0.5058 0.9137 0.7223; 0.6699 0.1626 0.2261; 0.6696 0.4987 0.4715; 0.8388 0.9226 0.7195", "Ga": "0.1627 0.2482 0.9726; 0.1587 0.2484 0.4707; 0.1604 0.4150 0.7190; 0.9988 0.6716 0.2221; 0.9960 0.6696 0.7182; 0.5048 0.2475 0.4712; 0.5031 0.9181 0.2216; 0.8354 0.2476 0.9756; 0.6712 0.9971 0.4743; 0.8326 0.2476 0.4700; 0.6726 0.1630 0.7225; 0.8332 0.4143 0.7188; 0.6631 0.5002 0.9758; 0.8398 0.9227 0.2223; 0.8308 0.7537 0.4724; 0.6740 0.6684 0.7195", "Sc": "0.1651 0.4098 0.2223; 0.9986 0.4986 0.9655; 0.1633 0.7569 0.9715; 0.1574 0.7547 0.4717; 0.3326 0.9955 0.9723; 0.5034 0.2507 0.9811; 0.3369 0.9969 0.4708; 0.3285 0.1691 0.7201; 0.5084 0.4157 0.7218; 0.3377 0.6685 0.2223; 0.3327 0.4951 0.4736; 0.3359 0.6691 0.7229; 0.6712 0.9983 0.9717; 0.8284 0.4100 0.2251; 0.8329 0.7561 0.9681; 0.6675 0.6663 0.2268", "N": "0.0006 0.0037 0.2241; 0.1623 0.2333 0.2250; 0.9958 0.1635 0.4746; 0.1508 0.4141 0.4705; 0.0006 0.0069 0.7196; 0.1499 0.2526 0.7199; 0.9988 0.1678 0.9705; 0.1766 0.4137 0.9729; 0.9962 0.5083 0.2255; 0.1612 0.7623 0.2228; 0.9873 0.6596 0.4733; 0.1529 0.9276 0.4718; 0.9975 0.5015 0.7134; 0.1587 0.7615 0.7211; 0.9986 0.6672 0.9690; 0.1527 0.9285 0.9725; 0.3318 0.0001 0.2238; 0.4994 0.2462 0.2261; 0.3326 0.1738 0.4676; 0.5114 0.4118 0.4718; 0.3329 0.9898 0.7213; 0.5113 0.2423 0.7258; 0.3260 0.1690 0.9776; 0.4988 0.4240 0.9785; 0.3425 0.4917 0.2235; 0.5030 0.7598 0.2246; 0.3425 0.6730 0.4738; 0.5127 0.9093 0.4836; 0.3264 0.4937 0.7249; 0.5124 0.7528 0.7215; 0.3423 0.6611 0.9720; 0.5027 0.9014 0.9616; 0.6687 0.9995 0.2263; 0.8365 0.2349 0.2270; 0.6675 0.1630 0.4623; 0.8321 0.4158 0.4738; 0.6703 0.9984 0.7212; 0.8340 0.2475 0.7197; 0.6766 0.1684 0.9879; 0.8229 0.4117 0.9709; 0.6551 0.4924 0.2356; 0.8397 0.7606 0.2240; 0.6658 0.6648 0.4738; 0.8393 0.9206 0.4828; 0.6784 0.5061 0.7127; 0.8341 0.7584 0.7181; 0.6599 0.6622 0.9731; 0.8487 0.9274 0.9600"}}, "run_times": ["one route's r²SCAN+rVV10 relaxations and elastic bands in our DFT code, with starts and steps from PET-MAD (96 atoms): 758 s on 8 vCPUs (AMD EPYC).", "a search for paths with PET-MAD, and its r²SCAN+rVV10 saddles in our DFT code, 2 runs (96 atoms): 3,153 to 4,832 s each on 16 vCPUs (AMD EPYC).", "r²SCAN+rVV10 single points in our DFT code, with a search for lower electronic states and Bader charges (96 atoms): 480 s on 16 vCPUs (AMD EPYC).", "the phases, bands and saddle relaxed again in r²SCAN, in our DFT code, with steps from PET-MAD (96 atoms): 643 s on 8 vCPUs (AMD EPYC).", "r²SCAN single points in our DFT code, with a search for lower electronic states (96 atoms): 466 s on 16 vCPUs (Intel Xeon).", "the phases, bands and saddle relaxed again in PBEsol, in our DFT code, with steps from PET-MAD (96 atoms): 480 s on 8 vCPUs (AMD EPYC).", "PBEsol single points in our DFT code, with a search for lower electronic states (96 atoms): 62 s on 16 vCPUs (AMD EPYC).", "the phases, bands and saddle relaxed again in LDA, in our DFT code, with steps from PET-MAD (96 atoms): 537 s on 8 vCPUs (AMD EPYC).", "LDA single points in our DFT code, with a search for lower electronic states (96 atoms): 63 s on 16 vCPUs (AMD EPYC).", "HSE06 single points in our DFT code, with a search for lower electronic states (96 atoms): 56 s on one H200.", "r²SCAN+rVV10 single points in our DFT code, with a search for lower electronic states and Berry phases (96 atoms): 704 s on 16 vCPUs (Intel Xeon).", "r²SCAN single points in our DFT code, with a search for lower electronic states and Berry phases (96 atoms): 316 s on 16 vCPUs (AMD EPYC).", "PBEsol single points in our DFT code, with a search for lower electronic states and Berry phases (96 atoms): 87 s on 16 vCPUs (AMD EPYC).", "LDA single points in our DFT code, with a search for lower electronic states and Berry phases (96 atoms): 349 s on 16 vCPUs (Intel Xeon)."]}